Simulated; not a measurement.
{"formula": "BaSn3S4", "space_group": "Cmcm", "property": "orbital make-up of the electronic states", "method": {"name": "r²SCAN+rVV10, with Löwdin's projections of the states", "program": "our DFT code", "known_error": "In our tests on 61 crystals, our DFT code and VASP agreed within 0.05 eV on a centre and 1 point on a share nine times in ten, but another choice of orbitals often changes a share by 10 to 60% of itself, and typically moves a centre by 0.1 eV, or by 0.3 for an early metal's d and 0.7 for a metal's p."}, "notes": ["Our DFT code projects the states on free atoms' orbitals, made orthogonal by Löwdin's method, and our own script averages over energy, so counts and shares are approximate.", "A shell's centre is the mean energy of the middle 80% of its filled states, over all its element's atoms, and its marks are the means around their 10% and 90% points. Its count includes its share of the bonds, so a formally empty shell has one too.", "Energies are from the valence-band top, and states are counted down to −17 eV. A shell may have gaps between its marks, so its centre is a mean and needn't be a level. Weight in a distant band can pull a mark far out, and the centre too.", "The shares of the highest filled and the lowest empty state are means over any states that are degenerate with them. Those within 0.3 eV can differ, since a flatter band nearby can outweigh that state.", "The rest of the states lies in shells that aren't named, such as most elements' outer s, or in no orbital, as between the atoms. Most metals' empty p shells aren't projected on, so their neighbours' counts and shares take in part of that weight.", "The empty d shell of Ba is projected on for the shares, and not for the counts.", "The d shell of Ba is wide enough to take in part of the neighbours' states, so its weight in the filled states can be too high.", "These states are calculated without spin–orbit coupling, which would split Ba 5p and Sn 5p."], "caution": "The crystal's structure or ground state is in some doubt; see the notes after the results.", "structure": {"cell": {"a": 9.304, "b": 8.167, "c": 11.804}, "sites": [["Ba", "4c", 0, 0.1873, 0.25], ["Sn", "4c", 0, 0.7292, 0.25], ["Sn", "8e", 0.2989, 0, 0], ["S", "8f", 0, 0.2778, 0.5061], ["S", "8g", 0.1969, 0.5101, 0.25]], "relaxed_in": "r²SCAN+rVV10", "starting_structure": "a calculated one from the Open Quantum Materials Database"}, "values": {"filled_shells": {"Ba 5p": {"electrons_per_atom": 6.0, "centre_eV": -13.19, "lower_mark_eV": -14.0, "upper_mark_eV": -12.3}, "Sn 5s": {"electrons_per_atom": 1.8, "centre_eV": -6.02, "lower_mark_eV": -9.9, "upper_mark_eV": -1.2}, "Sn 5p": {"electrons_per_atom": 1.8, "centre_eV": null, "lower_mark_eV": null, "upper_mark_eV": -1.3}, "S 3p": {"electrons_per_atom": 4.8, "centre_eV": -3.18, "lower_mark_eV": -6.2, "upper_mark_eV": -1.4}}, "shares_within_0.3_eV_of_the_valence_band_top_percent": {"S 3p": 41, "Sn 5p": 33, "Sn 5s": 23, "Ba 5d": 1, "the rest": 2}, "shares_within_0.3_eV_of_the_conduction_band_bottom_percent": {"Sn 5p": 73, "S 3p": 6, "Ba 5d": 2, "Sn 5s": 2, "the rest": 17}, "shares_of_the_highest_filled_state_percent": {"S 3p": 41, "Sn 5p": 36, "Sn 5s": 21, "the rest": 1}, "shares_of_the_lowest_empty_state_percent": {"Sn 5p": 77, "S 3p": 4, "Ba 5d": 1, "the rest": 19}}, "ground_state": {"method": "r²SCAN+rVV10", "program": "our DFT code", "energy_above_hull_meV_per_atom": 60, "magnetic_order": "none"}, "notes_on_the_results": {"notes": ["Part of Sn 5p lies far down, among the s bands, which pull its lower mark down to −13.3 eV, and can pull its centre too, which comes out at −4.51 eV, so neither is given as a value.", "The highest energy at which Ba 5p holds most of the states is −12.88 eV, with no empty range between that and the next filled states.", "The remaining notes are on the crystal's structure and ground state.", "Another structure of this formula, one from the Materials Project in space group Pm, lies 17 meV per atom below the crystal.", "In r²SCAN+rVV10, a gap as narrow as this crystal's is often half the real one, or less."]}, "run_times": {"this_property": ["Our DFT code, r²SCAN+rVV10 single point with density of states, 2 runs (16 atoms, 75 k-points, 405-point k-mesh for the density of states): 35 to 43 s each on 16 vCPUs (AMD EPYC).", "Of these, the runs added for the analysis of the shells (methods run: r²SCAN+rVV10) used 9.3 vCPU-minutes.", "Of these, the runs added for the analysis of the band edges (methods run: r²SCAN+rVV10) used 11 vCPU-minutes.", "A calculation may also rest on runs that weren't added for it."]}}